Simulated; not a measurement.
{"formula": "Li2ZnCl4", "space_group": "Fd-3m", "property": "dielectric response", "method": {"name": "r²SCAN perturbation theory, at 0 K", "program": "dft", "known_error": "In our tests against measurements, in r²SCAN, electronic permittivities of main-group and closed-shell compounds were typically 4% too high (65 crystals), and static ones under 20 were 4% off (85, mostly measured at room temperature)."}, "notes": ["The indices and the reflectance, at normal incidence, hold well below the gap and above the vibrations, and the polarisability is by Clausius and Mossotti's relation.", "Tensors have x along a and y in the plane of a and b, and a Born tensor is that of the atom at its site's listed position, with a row for each direction of the field.", "The listed frequencies are harmonic, at Γ and transverse, with each degenerate set given once. Stability away from Γ wasn't calculated.", "The remaining notes are on the crystal's structure and ground state.", "The gap of a halide in r²SCAN is typically 25 to 35% too narrow, by our tests."], "structure": {"origin_choice": 2, "cell": {"a": 10.318}, "sites": [["Li", "16c", 0, 0, 0], ["Zn", "8b", 0.375, 0.375, 0.375], ["Cl", "32e", 0.247, 0.247, 0.247]], "relaxed_in": "r²SCAN", "starting_structure": "a measured one from the Crystallography Open Database"}, "values": {"static_permittivity": 8.04, "electronic_permittivity": 2.97, "ionic_permittivity": 5.07, "refractive_index": 1.72, "principal_refractive_indices": [1.724, 1.724, 1.724], "birefringence": 0.0, "reflectance_below_the_gap": 0.071, "electronic_polarisability_Å3_per_formula_unit": 13.0, "static_permittivity_tensor": [[8.04, 0, 0], [0, 8.04, 0], [0, 0, 8.04]], "electronic_permittivity_tensor": [[2.97, 0, 0], [0, 2.97, 0], [0, 0, 2.97]], "born_charges_e": [{"site": "Li", "mean": 1.23, "tensor": [[1.23, -0.07, -0.07], [-0.07, 1.23, -0.07], [-0.07, -0.07, 1.23]]}, {"site": "Zn", "mean": 2.01}, {"site": "Cl", "mean": -1.12, "tensor": [[-1.12, -0.28, -0.28], [-0.28, -1.12, -0.28], [-0.28, -0.28, -1.12]]}], "infrared_active_frequencies_cm-1": [100, 238, 257, 317], "permittivity_that_each_adds": [1.12, 3.88, 0.06, 0.02], "other_optical_frequencies_cm-1": [81, 107, 108, 110, 161, 181, 192, 212, 262, 288, 293, 363], "highest_polar_longitudinal_frequency_cm-1": 368}, "measured": ["Measured: highest zone-centre phonon 291 cm⁻¹ (powder, FT-Raman spectroscopy)."], "ground_state": {"method": "r²SCAN", "program": "dft", "energy_above_hull_meV_per_atom": 0, "magnetic_order": "none"}, "notes_on_the_results": {"notes": ["Of the 5.07 that the ions add to the mean permittivity, 3.88 comes from the vibration at 238 cm⁻¹ (kinetic energy 78% Li and 19% Cl) and 1.12 from that at 100 cm⁻¹ (55% Cl and 37% Zn). The polar vibrations' mean frequency, weighted by what each adds and taken over inverse squares, is 167 cm⁻¹.", "The lowest optical vibration's kinetic energy is 56% Zn and 44% Cl, and the highest one's 99% Li.", "The structure's symmetry forbids piezoelectricity."]}, "run_times": {"this_property": ["r²SCAN DFPT Γ-point phonons, permittivity and Born charges with their ground state (14 atoms, 4×4×4 k-mesh, further k-points of its own for the field's response): 14 s on 16 vCPUs (AMD EPYC)."]}}